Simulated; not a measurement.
{"subject": "Segregation of Cl in place of Si to the Σ5 (310)[001] symmetric tilt boundary of CoSi2 (fluorite)", "series": ["Guests in place of Si at the Σ5 (310)[001] symmetric tilt boundary of CoSi2 (fluorite), in which the guest changes", "Cl in place of Si at the grain boundaries of CoSi2 (fluorite), in which the boundary changes"], "method": "Plane-wave PAW r²SCAN, at a cutoff of 510 eV, with no spin–orbit coupling, zero-point energy or entropy. The periodic cell has 174 sites and one guest for every 0.89 nm² of the boundary, 8.4 Å from its images. Its size is fixed, and its second boundary, whose atoms are held, is 12.4 Å away. The learned potential PET-MAD proposed forms at the boundary from 142 starts. r²SCAN relaxed 7 of those forms, mostly the likeliest to be lowest. The perfect crystal, in a cell of 96 sites, was searched likewise. Throughout, the perfect crystal included, the guest replaces one Si atom. It may prefer another sort of site, which isn't compared here. A guest beside a vacancy wasn't tried, and a large one may lie lower there. Relaxations ran to 0.015 eV/Å, looser than the program's default, on 4 k-points with a Gaussian smearing of 0.25 eV. Each energy is a single point on 26 k-points, at a smearing of 0.15 eV, with a search for lower electronic states, extrapolated to no smearing. In those the program solves a few k-points and interpolates to the rest, which isn't its default, and the search's trials take a coarser mesh. The other cells' meshes are about as dense. The other methods are such single points on r²SCAN's lowest structures, scaled to their own volume of CoSi2: PBEsol (390 eV, lengths × 0.9993) and RPBE (390 eV, lengths × 1.0144). Neighbours are an element's atoms up to 1.25 times as far as its nearest. A segregation energy is a form's energy less that of the guest's lowest form in the perfect crystal, so a negative one means that the boundary binds it. The perfect crystal's lowest form was also relaxed in r²SCAN in a cell of 324 sites. That changes its lowest energy by -0.10 eV in r²SCAN, and the segregation energies count from there. PBEsol and RPBE take r²SCAN's change. Whether the guest would dissolve or precipitate isn't tested.", "known_errors": "In our tests on 6 cases in conducting compounds, twice the area moved the lowest segregation energy by 0.03 eV on average (3% of the mean size, and at most 0.05 eV), and the change in the work of separation by 0.02 eV on average (2% of the mean size, and at most 0.03 eV). Harder searches on other potentials found a form over 0.05 eV lower, in the bulk or at the boundary, in 1 of 20 random cases, and on the faces in 1 of 20. The wider cells were of NiAl, RuAl and TiN, the searches were in those, ZrN and TaN, and neither had a silicide or an antisite. ", "lab_check": "Too few measurements could be compared to pass or fail our segregation energies in conducting compounds. Against the only one, a loosely measured free energy in NiAl, r²SCAN bound the guest too strongly, by 438% of the measured size.", "clean_boundary": {"method": "r²SCAN", "crystal": "fluorite", "sigma": 5, "disorientation_deg": 36.87, "energy_J_m2": 1.29, "excess_volume_A": 0.22, "work_of_separation_J_m2": 3.41, "roomiest_hole_radius_A": 2.49, "roomiest_hole_radius_in_the_bulk_A": 2.3, "repeat_in_coincidence_cells": 2, "found_by": "A search of 6,984 trials on interatomic potentials, ranked by the learned PET-MAD, varied the grains' slide, the boundary's number of atoms and its repeat, at the crystal's composition. r²SCAN relaxed the lowest candidates, and this is the lowest of those that ended soundly, or the simplest that ties with it. Another form lies within 3% of its energy."}, "in_the_perfect_crystal": [{"form": "in place of Si", "r²SCAN": {"site_without_the_guest": {"neighbours": "4 Co at a mean 2.30 Å and 6 Si at a mean 2.66 Å", "Voronoi_volume_A3": 13.5}, "guest_to_neighbours_A": {"Co": [2.25, 2.26, 2.26, 2.26], "Si": [2.79, 2.79, 2.79, 2.8, 2.8, 2.8]}, "guest_Voronoi_volume_A3": 14.3, "largest_move_of_the_host_A": 0.14, "guest_Bader_charge_e": -0.56}}], "at_the_boundary": [{"form": "in place of Si, 1.0 Å from the plane (the roomiest site)", "such_places_per_nm2": 1.12, "r²SCAN": {"site_without_the_guest": {"neighbours": "1 Co at a mean 2.18 Å and 6 Si at a mean 2.53 Å", "Voronoi_volume_A3": 15.0}, "guest_to_neighbours_A": {"Co": [2.17], "Si": [2.37, 2.44, 2.79, 2.85, 2.92, 2.97]}, "guest_Voronoi_volume_A3": 17.1, "largest_move_of_the_host_A": 0.25, "guest_Bader_charge_e": -0.78, "segregation_energy_eV": -2.17}}, {"form": "in place of Si, on the plane", "such_places_per_nm2": 1.12, "r²SCAN": {"site_without_the_guest": {"neighbours": "3 Co at a mean 2.26 Å and 5 Si at a mean 2.59 Å", "Voronoi_volume_A3": 13.5}, "guest_to_neighbours_A": {"Co": [2.19, 2.25, 2.26], "Si": [2.49, 2.61, 2.91, 3.0, 3.06]}, "guest_Voronoi_volume_A3": 15.7, "largest_move_of_the_host_A": 0.34, "guest_Bader_charge_e": -0.66, "segregation_energy_eV": -1.6}}, {"form": "in place of Si, on the plane", "such_places_per_nm2": 1.12, "r²SCAN": {"site_without_the_guest": {"neighbours": "4 Co at a mean 2.36 Å and 6 Si at a mean 2.74 Å", "Voronoi_volume_A3": 13.3}, "guest_off_that_site_A": 0.31, "guest_to_neighbours_A": {"Co": [2.33, 2.37, 2.44, 2.89], "Si": [2.38, 2.75, 2.86, 2.91]}, "guest_Voronoi_volume_A3": 15.0, "largest_move_of_the_host_A": 0.33, "guest_Bader_charge_e": -0.7, "segregation_energy_eV": -1.15}}, {"form": "in place of Si, on the plane", "such_places_per_nm2": 1.12, "r²SCAN": {"site_without_the_guest": {"neighbours": "4 Co at a mean 2.29 Å and 3 Si at a mean 2.51 Å", "Voronoi_volume_A3": 13.7}, "guest_off_that_site_A": 0.45, "guest_to_neighbours_A": {"Co": [2.24, 2.25, 2.45], "Si": [2.33, 2.56]}, "guest_Voronoi_volume_A3": 16.0, "largest_move_of_the_host_A": 0.42, "guest_Bader_charge_e": -0.72, "segregation_energy_eV": -1.14}}, {"form": "in place of Si, 0.2 Å from the plane", "such_places_per_nm2": 1.12, "r²SCAN": {"site_without_the_guest": {"neighbours": "5 Co at a mean 2.46 Å and 5 Si at a mean 2.66 Å", "Voronoi_volume_A3": 13.6}, "guest_off_that_site_A": 0.62, "guest_to_neighbours_A": {"Co": [2.11, 2.22, 2.34], "Si": [2.7, 2.74, 2.98, 3.01, 3.16, 3.18, 3.32, 3.34]}, "guest_Voronoi_volume_A3": 15.4, "largest_move_of_the_host_A": 0.27, "guest_Bader_charge_e": -0.57, "segregation_energy_eV": -0.71}}, {"form": "in place of Si, 1.2 Å from the plane", "such_places_per_nm2": 1.12, "r²SCAN": {"site_without_the_guest": {"neighbours": "4 Co at a mean 2.36 Å and 6 Si at a mean 2.64 Å", "Voronoi_volume_A3": 13.5}, "guest_off_that_site_A": 0.74, "guest_to_neighbours_A": {"Co": [2.26, 2.27], "Si": [2.62, 2.63, 2.63, 2.83, 3.09, 3.17, 3.25]}, "guest_Voronoi_volume_A3": 16.8, "largest_move_of_the_host_A": 1.64, "guest_Bader_charge_e": -0.62, "segregation_energy_eV": -0.51}}, {"form": "in place of Si, 0.9 Å from the plane (the tightest site)", "such_places_per_nm2": 1.12, "r²SCAN": {"site_without_the_guest": {"neighbours": "4 Co at a mean 2.26 Å and 5 Si at a mean 2.59 Å", "Voronoi_volume_A3": 12.8}, "guest_off_that_site_A": 1.27, "guest_to_neighbours_A": {"Si": [2.13], "Co": [2.15, 2.3]}, "guest_Voronoi_volume_A3": 16.0, "largest_move_of_the_host_A": 0.61, "guest_Bader_charge_e": -0.79, "segregation_energy_eV": -0.07}}], "lowest_form": {"segregation_energy_eV": {"r²SCAN": -2.17, "PBEsol": -1.93, "RPBE": -1.87}, "agreement": "The methods agree on the sign. In r²SCAN, PBEsol and RPBE the boundary binds the guest. They span 0.30 eV, or 14% of the largest."}, "cohesion": {"method": "The cell is parted at a weak cut, though not the weakest, by 13 Å of vacuum, with a dipole correction, and relaxed. The change in the work of separation is the guest's energy on the faces less that in its lowest form at the boundary (Rice and Wang's measure), so a positive one strengthens it and a negative one embrittles it. This is ideal brittle parting, with no plasticity, and it matters only as far as the guest gathers there. r²SCAN relaxed 6 of the potential's forms on the faces.", "lab_check": "Too few measurements could be compared to pass or fail our changes to cohesion in conducting compounds. r²SCAN had the right sign for 0 of 2 guests that mechanical tests find to strengthen NiAl's boundaries, or for 2 of 2 with the guest left where the cut finds it. No other compound was checked.", "doubts": ["Some of these results are doubtful; see the notes after them."], "with_the_guest_in_its_lowest_form_on_or_just_under_either_face": {"form": "0.8 Å beyond the outermost plane of a face that ends in Co and Si, with one Si site left empty 2.8 Å away", "r²SCAN": {"site_without_the_guest": {"neighbours": "2 Co at a mean 2.19 Å and 3 Si at a mean 2.64 Å"}, "guest_off_that_site_A": 2.81, "guest_to_neighbours_A": {"Co": [2.22, 2.32], "Si": [2.89]}, "largest_move_of_the_host_A": 0.15, "guest_Bader_charge_e": -0.55, "change_in_work_function_eV": 0.32, "segregation_energy_eV": -4.76}, "change_in_work_of_separation_eV_per_guest": {"r²SCAN": -2.59, "PBEsol": -2.33, "RPBE": -2.59}, "at_this_coverage": {"r²SCAN": {"J_m2": -0.46, "percent_of_the_clean_work": -13.6}}, "agreement": "The methods agree on the sign. In r²SCAN, PBEsol and RPBE it lowers the work of this parting, which may not be the easiest. They span 0.26 eV, or 10% of the largest."}, "with_the_guest_left_where_that_cut_finds_it": {"form": "1.0 Å beyond the outermost plane of a face that ends in Co and Si, with one Si site left empty 1.9 Å away", "r²SCAN": {"site_without_the_guest": {"neighbours": "4 Si at a mean 2.47 Å"}, "guest_off_that_site_A": 1.92, "guest_to_neighbours_A": {"Si": [2.11]}, "largest_move_of_the_host_A": 0.37, "guest_Bader_charge_e": -0.79, "change_in_work_function_eV": 0.09, "segregation_energy_eV": -4.53}, "change_in_work_of_separation_eV_per_guest": {"r²SCAN": -2.36, "PBEsol": -2.18, "RPBE": -2.41}, "at_this_coverage": {"r²SCAN": {"J_m2": -0.42, "percent_of_the_clean_work": -12.4}}, "agreement": "The methods agree on the sign. In r²SCAN, PBEsol and RPBE it lowers the work of this parting, which may not be the easiest. They span 0.23 eV, or 10% of the largest."}, "notes_on_the_results": {"doubts": ["A form on the faces that relaxed about 0.4 eV lower isn't counted, since in it the guest and another defect lie apart.", "In r²SCAN and RPBE, on the faces, the cell without the guest is magnetic, which may be an artefact.", "So its faces are metastable, and the value of a guest that disturbs them is unsure by up to about 0.6 eV."]}}, "structure": {"about": "The lowest form at the boundary, relaxed in r²SCAN, in Å, from the guest outwards. The boundary is normal to z.", "cell": [[10.631, 0.0, 0.0], [0.0, 8.405, 0.0], [0.0, 0.0, 24.816]], "atoms": "Cl 0.00 0.00 0.00; Co -0.01 0.79 -2.02; Si -1.48 -1.55 1.03; Si 1.56 -1.54 1.06; Si -1.43 1.27 2.03; Si 1.57 1.27 2.02; Si 1.85 1.98 -1.11; Si -1.80 2.09 -1.09; Si -1.33 -0.98 -2.84; Si 1.36 -0.98 -2.85; Co -2.69 -2.01 -0.91; Co 2.67 -2.09 -0.87; Co 0.06 -3.02 1.82; Si 3.41 0.03 -0.97; Co 0.05 3.42 -1.36; Si -3.58 0.13 -0.96; Co -2.60 -0.51 2.66; Co 2.70 -0.53 2.70; Co -2.56 2.85 1.00; Co 0.08 2.00 3.47; Co 2.81 2.78 0.90; Si -1.25 -3.89 0.19; Si 1.37 -3.94 0.19; Si -1.26 1.44 -3.84; Si 1.34 1.46 -3.81; Si -1.36 -3.41 -2.26; Si -4.02 -1.26 1.01; Si 1.42 -3.44 -2.26; Si -1.26 -2.18 3.56; Si 4.08 -1.25 1.03; Si 1.38 -2.20 3.58; Si -3.96 1.24 1.92; Si -1.27 0.33 4.40; Co 0.05 -2.62 -3.82; Si 1.39 0.32 4.42; Si 4.06 1.20 2.05; Si -1.29 3.73 2.71; Si 1.43 3.72 2.69; Co -4.03 2.42 -1.13; Co -2.47 3.17 -3.03; Co 2.65 3.14 -2.95; Si -3.99 -1.12 -2.99; Si 4.28 2.55 -1.16; Si 4.02 -1.12 -3.03; Co 5.23 0.64 0.25; Co -2.63 -0.24 -4.59; Co 2.66 -0.27 -4.62; Co 0.06 -1.35 5.23; Si 3.97 -3.73 0.23; Si -3.90 -3.91 0.20; Si -3.94 1.53 -3.74; Co 5.22 0.62 -2.22; Si -3.95 -2.18 3.55; Si 3.96 -3.56 -2.19; Si 3.98 1.48 -3.89; Si -3.91 -3.73 -2.18; Si 4.07 -2.19 3.56; Si -3.92 0.33 4.40; Si -1.30 -1.87 -5.52; Co 0.06 2.31 -5.51; Si 4.05 0.32 4.43; Si 1.37 -1.91 -5.54; Si -1.27 2.84 5.19; Si -3.92 3.73 2.72; Si 1.39 2.85 5.21; Si 4.06 3.72 2.71; Co -5.26 -3.00 1.78; Si 1.36 4.01 -4.69; Si -1.24 4.03 -4.71; Co -2.61 -3.85 4.40; Co 2.73 -3.86 4.38; Si -1.30 0.62 -6.33; Si 1.37 0.61 -6.34; Co -5.25 2.06 3.63; Co -2.60 1.18 6.08; Co 2.71 1.16 6.08; Si -1.27 -3.03 6.08; Si 1.40 -3.03 6.08; Si -1.28 -0.51 6.89; Si -3.96 -1.92 -5.48; Co -5.28 -2.82 -3.75; Si 1.41 -0.54 6.91; Si 4.04 -1.92 -5.50; Si -3.92 2.89 5.27; Si 4.04 2.87 5.28; Co 0.04 -1.06 -7.19; Si -3.90 3.96 -4.68; Si 4.00 3.96 -4.68; Si -3.93 0.61 -6.31; Si 4.02 0.60 -6.31; Co -5.25 -1.35 5.26; Co -2.60 -3.57 -6.35; Co 2.70 -3.59 -6.35; Co 0.04 3.67 6.86; Si -3.92 -3.02 6.12; Si 4.05 -3.03 6.11; Co -5.26 2.30 -5.47; Si -1.28 3.14 -7.20; Si 1.37 3.14 -7.21; Si -3.93 -0.49 6.93; Si 4.07 -0.49 6.95; Si 1.33 1.95 7.72; Si -1.24 1.97 7.74; Co -2.55 -2.15 7.81; Si -1.27 -2.74 -8.02; Co 2.73 -2.17 7.82; Co -2.62 1.46 -8.04; Co 2.71 1.44 -8.02; Si 1.37 -2.75 -8.04; Co 0.05 0.16 8.61; Si -3.92 3.13 -7.15; Si 4.01 3.11 -7.16; Si -3.88 2.04 7.77; Si -1.27 -0.21 -8.85; Si 3.98 2.04 7.76; Co -5.27 -1.06 -7.17; Si 1.37 -0.22 -8.87; Si -3.94 -2.74 -8.00; Si 4.03 -2.75 -8.03; Si 1.37 -3.87 8.50; Si -1.24 -3.89 8.56; Co -5.26 3.69 6.99; Si -3.95 -0.23 -8.86; Si 4.05 -0.23 -8.87; Co 0.02 3.98 -8.91; Si -1.23 -1.50 9.63; Si 1.41 -1.49 9.62; Si 1.39 2.30 -9.70; Si -1.34 2.32 -9.74; Si -3.84 -3.90 8.55; Co 2.51 2.83 9.43; Co -5.26 0.42 8.68; Co -2.58 -1.89 -9.69; Co -2.50 2.85 9.50; Si -3.92 -1.29 9.40; Co 2.71 -1.90 -9.73; Si -1.32 0.98 10.16; Si 1.45 0.97 10.16; Si 4.08 -1.29 9.43; Si 4.01 -3.95 8.71; Co 0.03 0.64 -10.55; Si -3.96 2.27 -9.71; Si 4.04 2.26 -9.69; Co 0.13 -3.32 10.35; Si -3.84 1.14 10.23; Co -5.27 3.94 -8.80; Si 3.99 1.33 10.24; Si 1.41 -3.62 -10.54; Si -1.32 -3.61 -10.58; Co 0.03 2.53 11.02; Si -1.34 -0.97 -11.39; Si 1.47 -0.95 -11.40; Si -3.90 -3.61 -10.35; Co -5.13 -3.05 10.19; Si 4.03 -3.65 -10.48; Co -2.56 -0.36 11.53; Co 2.78 -0.42 11.49; Co -5.26 0.57 -10.64; Si -3.94 -1.18 -11.38; Co 2.68 3.12 -11.39; Si 4.09 -1.16 -11.38; Si -3.33 -2.46 11.44; Si -1.71 4.10 11.39; Si 1.85 3.94 11.44; Co -2.75 3.20 -11.52; Si 3.71 -2.54 11.47; Si 1.35 1.46 -12.21; Si -1.28 1.50 -12.21; Si -4.20 3.43 11.27; Co 4.09 3.58 11.29; Si 0.11 -2.65 -12.40; Si -3.86 1.29 -12.18; Si 3.99 1.48 -12.20; Co -5.11 -3.11 -12.14"}, "run_times": ["relaxations with the learned potential PET-MAD, which propose the guest's sites, 3 runs (96 to 174 atoms): 51 to 1,757 s each on 16 vCPUs (AMD EPYC, Intel Xeon).", "r²SCAN relaxation, 14 runs (96 to 174 atoms): 60 to 909 s each on 8 vCPUs (AMD EPYC).", "r²SCAN single point, with a search for lower electronic states, in the DFT code, 4 runs (96 atoms): 323 to 506 s each on 8 vCPUs (AMD EPYC).", "PBEsol stresses of the perfect crystal, for its lattice, in the DFT code (3 atoms): 6 s on 16 vCPUs (AMD EPYC).", "PBEsol single point, with a search for lower electronic states, in the DFT code, 2 runs (96 atoms): 156 to 176 s each on 8 vCPUs (AMD EPYC).", "RPBE stresses of the perfect crystal, for its lattice, in the DFT code (3 atoms): 6 s on 16 vCPUs (AMD EPYC).", "RPBE single point, with a search for lower electronic states, in the DFT code, 2 runs (96 atoms): 163 to 203 s each on 8 vCPUs (AMD EPYC).", "r²SCAN single point, with a search for lower electronic states, in the DFT code, 7 runs (174 atoms): 43 to 143 s each on one H200.", "r²SCAN single point, with a search for lower electronic states, in the DFT code, in which at least one calculation stopped for want of memory, 2 runs (174 atoms): 1,438 to 1,692 s each on 16 vCPUs (AMD EPYC, Intel Xeon).", "r²SCAN single point, with a search for lower electronic states, in the DFT code, 2 runs (174 atoms): 701 to 1,354 s each on 16 vCPUs (AMD EPYC).", "r²SCAN single point, with a search for lower electronic states, in the DFT code, 3 runs (174 to 324 atoms): 61 to 93 s each on one H100.", "PBEsol single point, with a search for lower electronic states, in the DFT code, 2 runs (174 atoms): 24 to 40 s each on one H200.", "PBEsol single point, with a search for lower electronic states, in the DFT code, 2 runs (174 atoms): 22 to 47 s each on one H100.", "RPBE single point, with a search for lower electronic states, in the DFT code, 2 runs (174 atoms): 20 to 45 s each on one H200.", "RPBE single point, with a search for lower electronic states, in the DFT code, 2 runs (174 atoms): 25 to 54 s each on one H100.", "r²SCAN relaxation, 4 runs (174 atoms): 28 to 57 s each on one H200.", "r²SCAN relaxation, 7 runs (174 atoms): 713 to 2,060 s each on 16 vCPUs (AMD EPYC, Intel Xeon).", "r²SCAN single point, with a search for lower electronic states, in the DFT code (174 atoms): 8,647 s on 32 vCPUs (Intel Xeon).", "PBEsol single point, with a search for lower electronic states, in the DFT code (174 atoms): 472 s on 32 vCPUs (Intel Xeon).", "RPBE single point, with a search for lower electronic states, in the DFT code (174 atoms): 1,228 s on 32 vCPUs (Intel Xeon).", "r²SCAN relaxation (324 atoms): 14 s on one H100."]}